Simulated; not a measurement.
{"formula": "Cu2MnAlSe4", "space_group": "I-42m", "property": "orbital make-up of the electronic states", "method": {"name": "r²SCAN, with Löwdin's projections of the states", "program": "our DFT code", "known_error": "In our tests on 61 crystals, our DFT code and VASP agreed within 0.05 eV on a centre and 1 point on a share nine times in ten, but another choice of orbitals often changes a share by 10 to 60% of itself, and typically moves a centre by 0.1 eV, or by 0.3 for an early metal's d and 0.7 for a metal's p."}, "notes": ["Our DFT code projects the states on free atoms' orbitals, made orthogonal by Löwdin's method, and our own script averages over energy, so counts and shares are approximate.", "A shell's centre is the mean energy of the middle 80% of its filled states, over all its element's atoms, and its marks are the means around their 10% and 90% points. Its count includes its share of the bonds, so a formally empty shell has one too.", "Energies are from the Fermi level, and states are counted down to −12 eV, or −17 for Al 3p and Se 4p. A shell may have gaps between its marks, so its centre is a mean and needn't be a level. Weight in a distant band can pull a mark far out, and the centre too.", "Densities of states are of both spins, and are converged to about 5%, except beside narrow peaks and in dips. Those at the Fermi level are averaged over about 0.1 eV, so beside a steep edge they take in its tail.", "The rest of the states lies in shells that aren't named, such as most elements' outer s, or in no orbital, as between the atoms. Most metals' empty p shells aren't projected on, so their neighbours' counts and shares take in part of that weight.", "These states are calculated without spin–orbit coupling, which would split Se 4p.", "The remaining notes are on the crystal's structure and ground state.", "Without a U, r²SCAN can turn an insulating sulfide or selenide with moments into a metal, as r²SCAN did GaV₄S₈ in our tests, though most such metals had no gap in HSE06 either.", "r²SCAN can give a metal moments that are too large, or that the real one lacks, and can choose the wrong order."], "caution": "The crystal's structure or ground state is in some doubt; see the notes after the results.", "values": {"filled_shells": {"Cu 3d": {"electrons_per_atom": 9.7, "centre_eV": -1.99, "lower_mark_eV": -3.6, "upper_mark_eV": -0.8}, "Mn 3d": {"electrons_per_atom": 5.3, "centre_eV": -3.09, "lower_mark_eV": -4.3, "upper_mark_eV": -1.3}, "Al 3p": {"electrons_per_atom": 1.7, "centre_eV": null, "lower_mark_eV": null, "upper_mark_eV": -1.7}, "Se 4p": {"electrons_per_atom": 4.8, "centre_eV": -3.32, "lower_mark_eV": -5.3, "upper_mark_eV": -0.8}}, "states_at_the_fermi_level_per_eV_per_atom": 0.41, "mean_states_per_eV_per_atom_in_ranges_from_the_fermi_level": {"−1.5 to 0 eV": 0.91, "−0.3 to 0 eV": 0.41, "0 to 0.3 eV": 0.32, "0 to 1.5 eV": 0.083}, "shares_at_the_fermi_level_percent": {"Se 4p": 53, "Cu 3d": 35, "Mn 3d": 6, "Al 3p": 1, "the rest": 4}, "states_at_the_fermi_level_per_eV_per_atom_of_its_element": {"Cu 3d": 0.58, "Mn 3d": 0.21, "Al 3p": 0.035, "Se 4p": 0.44}}, "structure": {"cell": {"a": 5.619, "c": 11.164}, "sites": [["Cu", "4d", 0, 0.5, 0.25], ["Mn", "2a", 0, 0, 0], ["Al", "2b", 0, 0, 0.5], ["Se", "8i", 0.2426, 0.2426, 0.3716]], "relaxed_in": "r²SCAN", "starting_structure": "a calculated one from the Alexandria database"}, "ground_state": {"method": "r²SCAN", "program": "our DFT code", "energy_above_hull_meV_per_atom": 8, "magnetic_order": "ferromagnetic"}, "notes_on_the_results": {"notes": ["Part of Al 3p lies far down, among the s bands, which pull its lower mark down to −13.4 eV, and can pull its centre too, which comes out at −6.55 eV, so neither is given as a value.", "Within 1.5 eV of the Fermi level the density of states, per eV and atom and averaged over about 0.1 eV, is highest (1.33) at −1.15 eV. It stays above half of that from −2.33 to −0.33 eV, which reaches beyond those 1.5 eV. Within 1.5 eV of the Fermi level it is lowest (0.000) at +1.15 eV.", "The remaining notes are on the crystal's structure and ground state.", "The Mn ions lie on a symmetry axis and, by a rough count from the net moment, may have their d level partly filled. Uniform strains that split it led to no clearly lower state, but no run started from a Jahn–Teller distortion that alternates from ion to ion. So r²SCAN could have missed a gap that needs such a distortion, or an order of the orbitals or charges."]}, "run_times": {"this_property": ["Our DFT code, r²SCAN single point with density of states (8 atoms, 7×7×7 k-mesh, 13×13×13 k-mesh for the density of states, spin-polarised): 64 s on 16 vCPUs (AMD EPYC)."]}}